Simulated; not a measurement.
{"property": "binding of a point defect to a dislocation", "host": "SiC", "host_structure": "zinc-blende", "dislocation": "90° Shockley partial", "burgers_vector": "1/6⟨112⟩, 1.78 Å long", "line": "⟨110⟩", "glide_plane": "{111}", "core": "C core", "form": "glide set, with the double-period reconstruction", "defect": "Ge in place of Si", "series": ["Substitutes for Si, and its vacancy, at the 90° Shockley partial (C core; double period) in 3C-SiC, by defect", "Ge in place of Si at the dislocations of 3C-SiC, by dislocation"], "definition": "The defect's energy in the perfect crystal less that at its best place found at the core, each over the same cell without it, so that a positive value means attraction. The defect is defined by the atoms added and removed, and may take any shape. The main value has the Fermi level at the middle of each method's own gap, and on each side the charge that HSE06 makes stable there, among those found. The cores' own bands keep their filling.", "cell": "A periodic cell of 576 atoms, 12.3 Å long along the line, has two straight dislocations of opposite sign, joined by a ribbon of intrinsic stacking fault. Each lies 15 Å from the nearest other, and the cell was strained to cancel its mean stress, except along the line. The two cores are chemically unlike. One dislocation takes the defect.", "method": "Plane-wave PAW DFT in our DFT code, at 0 K, with no vibrations or spin–orbit coupling. Every run has a cutoff of 330 eV (the middle of its fade, and below the program's default for many elements) and Gaussian smearing of 0.01 eV. r²SCAN relaxed the structures, at its own lattice. The values in HSE06 and a dielectric-dependent r²SCAN hybrid (15.3% exact exchange, which is 1/ε∞ in r²SCAN) are single points on those. Each supercell's energy follows our DFT code's search for lower electronic states, magnetic ones included. The reference is a perfect supercell of 576 atoms with the same length along the line. Forces are under 0.02 eV/Å, at the k-point (¼, ¼, ¼). Charged cells have Kumagai and Oba's correction, with r²SCAN's static permittivity (a mean of 9.8), and the two cells are aligned by the potential at the atoms farthest from the cores. A charge counts only where our own test finds its carriers bound to the defect, and not spread through the cell or along a core. A carrier that only a hybrid's own relaxation would trap is missed.", "search": "At the core the learned potential PET-MAD made 65 relaxations, from unlike sites and from random leaps. At each charge of the main search another learned potential relaxed 45 starts. DFT relaxed 17 structures: the lowest of those and some sites picked for their strain or bonding, and at other charges its own lowest and some with a bond opened. The perfect crystal was searched likewise, with 3 in DFT.", "known_errors": "This kind of calculation missed its small check against measurements. In Si, r²SCAN binds neutral O 44% and neutral B 90% more strongly than measured, and neutral Au 53% more weakly, though measurements average over sites. A weaker check of sites, mostly against images of nitride alloys, passed with 9 of 10: in eight cases in GaN, AlN and diamond (four from one experiment) r²SCAN puts the solute on the observed side of the core, as its size alone would, and in GaN it picks the dislocation that gathers more Al, but not the one that gathers more Mg. Binding energies in other hosts, and the charge levels, are unchecked. In 15 repeats, a cell with 1.8 times the atoms changed r²SCAN's binding by 0.025 eV (3%) on average, and by up to 0.08 eV (20%) for a charged dopant in GaAs. In 5, a longer line changed it by 0.016 eV (1%) on average. In 29 random cases, two searches from different seeds, one twice as wide and neither with exchanges of atoms, gave main values within 0.05 eV in 25. For a vacancy and an interstitial in SiC they differed by 0.6 and 0.7 eV (19 and 66%). In 6 cases the energy at some charge differed by over 0.1 eV, so the other charges and the levels are less sure. On 67 bindings in 14 semiconductors, r²SCAN in VASP differed by 0.024 eV (2%) on average, and at most by 0.18 eV (43%), for Cu in InP. That leaves out five in which VASP ended in another spin state, and those in which it gave no value. In 58 tests of r²SCAN, PBEsol and RPBE on small cells, these settings gave forces within 0.5% of those at 600 eV with the default cores.", "charge": {"at_the_core": 0, "in_the_perfect_crystal": 0}, "binding_energy_eV": {"r²SCAN": 0.29, "HSE06": 0.29, "dielectric-dependent r²SCAN hybrid": 0.29}, "agreement": "All find attraction. They span 0.00 eV, or 0% of their mean size.", "by_charge": {"+2": {"r²SCAN at the core": "leaves holes in a band", "r²SCAN in the perfect crystal": "leaves holes in a band"}, "0": {"r²SCAN at the core": "4 C at 1.96–2.05 Å, 0.0 μB", "r²SCAN in the perfect crystal": "4 C at 1.96 Å, 0.0 μB", "binding_eV": {"r²SCAN": 0.29, "HSE06": 0.29}}, "−2": {"r²SCAN at the core": "leaves electrons in a band", "r²SCAN in the perfect crystal": "leaves electrons in a band"}}, "charge_levels": {"about": "Transitions between the charges that count, in eV above the perfect crystal's valence edge, so with no shallow, hydrogen-like ones. HSE06 has only the charges that r²SCAN makes stable in or near its gap, at the core or in the crystal. The core's are given only within the window in which the clean core stays neutral, as judged by the clean array's bands and by opening a bond to trap two carriers.", "r²SCAN": {"crystal's_gap": 1.72, "in_the_perfect_crystal": "none found", "window": [0.52, 1.72], "at_the_core": "none found", "binding_eV_with_the_Fermi_level_at_the_window's_ends": [0.29, 0.29]}, "HSE06": {"crystal's_gap": 2.23, "in_the_perfect_crystal": "none found", "window": [0.55, 2.23], "at_the_core": "none found", "binding_eV_with_the_Fermi_level_at_the_window's_ends": [0.29, 0.29]}}, "by_place": {"about": "r²SCAN's binding at each unlike place that it relaxed, with the charge 0 there and in the perfect crystal.", "columns": ["x from the core's middle (Å)", "y", "the clean site's volume (% over the crystal's)", "nearest atoms", "binding (eV)"], "rows": [[1.9, 3.1, 6.6, "4 C at 1.96–2.05 Å", 0.29], [-0.8, 3.1, 5.5, "4 C at 1.94–2.04 Å", 0.25], [-2.8, 0.6, 6.5, "4 C at 1.92–2.05 Å", 0.22], [-0.4, 0.6, 5.1, "4 C at 1.92–2.09 Å", 0.21], [3.0, 0.6, 6.8, "4 C at 1.91–2.06 Å", 0.2], [-8.8, -6.9, 0.2, "4 C at 1.95–1.96 Å", 0.01, "between the dislocations"], [-1.7, -4.5, -4.6, "4 C at 1.90–1.94 Å", -0.22]]}, "structures_in_r²SCAN": {"about": "Of the main states. Atoms are given in Å from the guest, with z along the line, and at the core y normal to {111}. The crystal's nearest neighbours are 1.89 Å apart. A Löwdin charge depends on its basis, and suits only a comparison of the two places.", "clean_core": {"period_ang": 6.16, "in_6.16_ang_of_line": {"rings_of_3_4_5_or_7_atoms": {"5": 4, "7": 8}, "atoms_without_their_four_usual_neighbours": {"C bonded to 1 C and 3 Si": 4}}, "shortest_and_longest_bonds_ang": {"Si–C": [1.82, 2.01], "C–C": [1.68, 1.69]}, "least_and_greatest_bond_angle_deg": [92, 136]}, "at_the_core": {"ang_from_the_core's_middle": 3.6, "side": "away from the extra half-plane (stretched)", "clean_site's_Voronoi_volume_percent_over_the_crystal's": 6.6, "clean_site's_neighbours": {"C": 4}, "electron's_potential_energy_at_the_clean_site_over_the_far_atoms'_eV": -0.34, "nearest_atoms": "4 C at 1.96–2.05 Å", "ang_off_its_site": 0.02, "host_atoms_that_moved_over_0.3_bonds": 0, "Lowdin_charge_e": 0.87, "moment_added_to_the_cell_muB": 0.0, "atoms": ["Ge 0.00 0.00 0.00", "C 1.02 -0.58 1.57", "C 1.05 -0.59 -1.60", "C -0.01 2.01 -0.01", "C -1.95 -0.64 0.11", "Si 1.16 -2.47 1.43", "Si 0.09 0.08 -3.08", "Si 0.09 0.08 3.10", "Si -2.73 0.03 -1.49", "Si -0.91 2.62 1.55", "Si -0.91 2.62 -1.55", "Si 2.79 0.09 1.52", "Si 1.80 2.63 -0.01", "Si -2.74 0.03 1.65", "Si 2.80 0.10 -1.56", "C 0.34 -3.21 -0.23", "Si 1.32 -2.47 -1.63"]}, "in_the_perfect_crystal": {"nearest_atoms": "4 C at 1.96 Å", "ang_off_its_site": 0.0, "host_atoms_that_moved_over_0.3_bonds": 0, "Lowdin_charge_e": 0.88, "moment_added_to_the_cell_muB": 0.0, "relaxation_volume_from_the_cell's_pressure_ang3": 3.0, "atoms": ["Ge 0.00 0.00 0.00", "C 0.92 -0.65 1.60", "C 0.92 -0.65 -1.60", "C -1.84 -0.65 0.00", "C 0.00 1.96 0.00", "Si 0.00 0.00 3.09", "Si 0.00 0.00 -3.09", "Si 1.79 2.53 0.00", "Si -1.79 -2.53 0.00", "Si 0.90 -2.53 1.55", "Si 2.68 0.00 1.55", "Si -0.89 2.53 1.55", "Si -2.68 0.00 1.55", "Si -0.89 2.53 -1.55", "Si 2.68 0.00 -1.55", "Si -2.68 0.00 -1.55", "Si 0.90 -2.53 -1.55"]}}, "run_times": ["r²SCAN relaxation of the host alone in the dipole's cell, with a search for lower electronic states, in our DFT code (576 atoms): 19 s on one H100.", "a search of a defect's sites and shapes, with the learned potential PET-MAD, 2 runs (576 atoms): 233 to 320 s each on 16 vCPUs (AMD EPYC).", "r²SCAN relaxation of the defect in the dipole's cell, with a search for lower electronic states, in our DFT code, 17 runs (576 atoms): 18 to 81 s each on one H100.", "relaxations with a learned potential, and not DFT, 6 runs (576 atoms): 5 to 11 s each on one shared H100.", "HSE06 single point of the defect in the dipole's cell, with a search for lower electronic states, in our DFT code (576 atoms): 30 s on one H100.", "HSE06 single point of the host alone in the dipole's cell, with a search for lower electronic states, in our DFT code (576 atoms): 29 s on one H100.", "r²SCAN relaxation of carriers that the clean core traps, in the dipole's cell, with a search for lower electronic states, in our DFT code, 2 runs (576 atoms): 24 to 63 s each on one H100.", "dielectric-dependent r²SCAN hybrid single point of the defect in the dipole's cell, with a search for lower electronic states, in our DFT code (576 atoms): 40 s on one H100.", "dielectric-dependent r²SCAN hybrid single point of the host alone in the dipole's cell, with a search for lower electronic states, in our DFT code (576 atoms): 43 s on one H100.", "r²SCAN relaxation of the host alone in the perfect supercell, with a search for lower electronic states, in our DFT code (576 atoms): 245 s on 16 vCPUs (AMD EPYC).", "r²SCAN relaxation of the defect in the perfect supercell, with a search for lower electronic states, in our DFT code, 3 runs (576 atoms): 18 to 27 s each on one H100.", "HSE06 single point of the defect in the perfect supercell, with a search for lower electronic states, in our DFT code (576 atoms): 30 s on one H100.", "HSE06 single point of the host alone in the perfect supercell, with a search for lower electronic states, in our DFT code (576 atoms): 29 s on one H200.", "dielectric-dependent r²SCAN hybrid single point of the defect in the perfect supercell, with a search for lower electronic states, in our DFT code (576 atoms): 40 s on one H100.", "dielectric-dependent r²SCAN hybrid single point of the host alone in the perfect supercell, with a search for lower electronic states, in our DFT code (576 atoms): 36 s on one H200."]}